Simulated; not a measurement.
{"formula": "BaAgAu10", "space_group": "Pmmm", "property": "Bader charges", "method": {"name": "r²SCAN, with Bader's analysis of the density", "program": "our DFT code", "known_error": "In our tests on over 100 crystals, our DFT code's and VASP's mean charges of an element differed by 0.01 e in the median, and by about 0.3 e at most, in perchlorates, where our DFT code's match a calculation with all the electrons."}, "notes": ["Sites are numbered by element in the order of the structure's list, and are given only where an element's atoms differ by 0.05 e or more.", "A Bader charge is not an oxidation state: in a salt it's usually smaller, and in an alloy it also counts how the atoms share the space.", "Our own script averages the atoms' charges, and gives any maximum of the density on a bond between two like atoms of a non-metal or metalloid to those atoms.", "Electrons between the atoms, as in an electride, count as an atom's unless the density has a maximum there.", "The values leave out spin–orbit coupling."], "structure": {"cell": {"a": 4.666, "b": 5.565, "c": 9.701}, "sites": [["Ba", "1a", 0, 0, 0], ["Ag", "1g", 0, 0.5, 0.5], ["Au", "1d", 0.5, 0, 0.5], ["Au", "1f", 0.5, 0.5, 0], ["Au", "2q", 0, 0, 0.3481], ["Au", "2r", 0, 0.5, 0.2027], ["Au", "4v", 0.5, 0.2471, 0.2492]], "relaxed_in": "r²SCAN", "starting_structure": "a calculated one from the Alexandria database"}, "values": {"mean_charges_e": {"Ba": 1.42, "Ag": 0.33, "Au": -0.18}, "charges_of_unlike_sites_e": {"Au1": -0.08, "Au2": -0.27, "Au3": -0.15, "Au4": -0.23, "Au5": -0.16}, "mean_basin_volumes_Å3": {"Ba": 24.7, "Ag": 21.5, "Au": 20.6}}, "ground_state": {"method": "r²SCAN", "program": "our DFT code", "energy_above_hull_meV_per_atom": 36, "magnetic_order": "none"}, "run_times": {"this_property": ["Our DFT code, r²SCAN single point with Bader charges (12 atoms, 378 k-points): 24 s on 16 vCPUs (Intel Xeon)."]}}